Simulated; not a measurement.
{"title": "Diffusion of Ir through Ru, by vacancies", "series": ["Guests in Ru, on the host's site", "Ir in elemental metals, on the host's site"], "method": "Plane-wave PAW DFT in our DFT code, in a neutral periodic cell of the ideal crystal, of fixed size, at 0 K, with no zero-point energy or spin–orbit coupling. The learned potential PET-OMat-S 1.0 proposed starting structures, and gives none of the values. r²SCAN relaxed them with quicker settings: a 3×3×2 k-mesh, a smearing of 0.2 eV, coarser grids, larger cores for a host's late metals, and plane waves that fade out around 390 eV. r²SCAN's energies are single points at those structures, on a 6×6×5 mesh (interpolated from a coarser one) with that cutoff at 570 eV and a search for lower electronic and magnetic states, and are extrapolated from a smearing of 0.1 eV to none. PBEsol, RPBE and optB86b-vdW gave single points on the coarse mesh, with spin only where r²SCAN has moments and with those structures stretched to each one's own lattice, and take r²SCAN's correction for the mesh.", "search": "The potential found 7 forms and tried 26 paths between them. r²SCAN then made 8 relaxations, screened the saddles that could matter by single points, and made 6 climbing-image elastic bands, from bent starts. No saddle's vibrations were calculated. The search allows one vacancy, within 4.8 Å of the guest, and at most one host atom on a wrong site, so it leaves out clusters of vacancies. This is diffusion through the perfect lattice, while in a real film grain boundaries are often much faster.", "definitions": "The migration barrier is the highest saddle of the lowest path found on which the guest can travel without end, over the defect's lowest form. The pair has to travel as a whole, so the vacancy must also get round the guest, or leave it and come back. A binding energy is positive where the two attract. The activation energies are the highest saddle over the lone guest on its site, with and without the cost of making the vacancy, and hold at low temperature while few guests are paired. But where a vacancy costs less than the binding energy, most guests on these sites are paired in equilibrium, so the one with equilibrium vacancies counts from the pair, and equals the migration barrier. Clusters aren't allowed for. A guest that prefers another sort of site has to pay that difference too. A removed host atom joins the host. A relaxation volume is by how much the defect would swell the crystal at a fixed shape (which the bulk modulus also assumes), and directions are on the conventional cell's three axes.", "known_errors": "Against measurements, the main method's activation energies were 7% off on average (0.23 eV, and at worst 32% too low, for Pt in Pt) for self-diffusion in 9 metals, and 6% off on average (0.22 eV, and at worst 17% too high, for Al in Zr) for 14 solutes in Ni, W, Ti and Zr. Differences between guests in one host were off by 0.28 eV, which is 74% of their mean size, and 10 of the 11 over 0.3 eV had the right sign. That misses our mark for the differences. The barrier wasn't checked apart from the other terms. In tests, a final mesh 1.6 times as dense moved 9 barriers by 0.01 eV on average (0.4% of their size, and 0.03 eV at most), and 21 vacancies' formation energies by 0.03 eV on average (1.4% of their size, and 0.13 eV at most). Cells of twice the size moved 14 barriers by 0.09 eV on average (3.0% of their size, and 0.39 eV at most), and 12 vacancies' formation energies by 0.07 eV on average (2.3% of their size, and 0.29 eV at most). VASP in our DFT code's place moved 7 barriers by 0.01 eV on average (0.3% of their size, and 0.02 eV at most), and 4 vacancies' formation energies by 0.01 eV on average (0.3% of their size, and 0.02 eV at most). The search can miss a lower path or form. Of 53 routes that a test searched again, twice as hard and with other potentials, 4 ended with a saddle or a resting form over 0.1 eV lower, and 2 with one that much higher, by up to 23% of the barrier. Binding energies are less sure in proportion. The denser mesh moved 7 of them by 0.03 eV on average (9% of their size, and 0.06 eV at most), and the larger cells moved 10 by 0.04 eV (10%, and 0.14 eV at most).", "host": {"name": "Ru", "structure": "hexagonal close-packed", "space_group": "P6_3/mmc (194)", "r²SCAN lattice constants, Å": [2.704, 2.704, 4.263], "r²SCAN bulk modulus, GPa": 338, "supercell": "96 sites, at least 10.82 Å from their images"}, "values": {"migration barrier, eV": {"r²SCAN": 2.56, "PBEsol": 2.64, "RPBE": 2.35, "optB86b-vdW": 2.5}, "vacancy's formation energy, eV": {"r²SCAN": 2.82, "PBEsol": 3.04, "RPBE": 2.65, "optB86b-vdW": 2.93}, "activation energy with equilibrium vacancies, eV": {"r²SCAN": 5.27, "PBEsol": 5.57, "RPBE": 4.91, "optB86b-vdW": 5.33}, "binding energy of the lowest pair, eV": {"r²SCAN": 0.11, "PBEsol": 0.1, "RPBE": 0.09, "optB86b-vdW": 0.1}, "activation energy at a fixed concentration of vacancies, eV": {"r²SCAN": 2.45, "PBEsol": 2.53, "RPBE": 2.26, "optB86b-vdW": 2.4}, "r²SCAN binding energy of a pair 4.65 Å apart, partly with the quicker settings, eV": -0.01, "the path's highest hop that moves the guest": {"in which": "the guest moves 2.68 Å", "its top over the lowest pair, eV": {"r²SCAN": 2.56, "PBEsol": 2.64, "RPBE": 2.35, "optB86b-vdW": 2.5}}, "directions": "That barrier is for travel within the (0 0 1) plane or any equivalent. A vacancy that goes further than 4.8 Å from the guest wasn't tried, and might open more directions at that barrier.", "migration barrier in all three dimensions (an upper bound), eV": {"r²SCAN": 2.67, "PBEsol": 2.75, "RPBE": 2.45, "optB86b-vdW": 2.59}, "agreement": "r²SCAN, PBEsol, RPBE and optB86b-vdW put the migration barrier from 2.35 to 2.64 eV, a spread of 11% of r²SCAN's value."}, "rates": {"about": "Each is log₁₀ of a rate in s⁻¹, as ν exp(−E/kT) with that functional's energy. ν is 3.1 THz, the frequency in a sine-shaped well of the limiting hop's r²SCAN height, length and mass. That leaves out the entropy and the number of equivalent hops, which can add two or more decades, and an error of 0.1 eV is 0.75 decades at 400 °C.", "one pair's passages over the highest saddle": {"100 °C": {"r²SCAN": -22.1, "PBEsol": -23.1, "RPBE": -19.3, "optB86b-vdW": -21.3}, "400 °C": {"r²SCAN": -6.7, "PBEsol": -7.3, "RPBE": -5.1, "optB86b-vdW": -6.2}, "800 °C": {"r²SCAN": 0.5, "PBEsol": 0.1, "RPBE": 1.4, "optB86b-vdW": 0.8}}, "one guest atom's, with equilibrium vacancies": {"100 °C": {"r²SCAN": -58.7, "PBEsol": -62.8, "RPBE": -53.8, "optB86b-vdW": -59.5}, "400 °C": {"r²SCAN": -27.0, "PBEsol": -29.2, "RPBE": -24.3, "optB86b-vdW": -27.4}, "800 °C": {"r²SCAN": -12.3, "PBEsol": -13.7, "RPBE": -10.6, "optB86b-vdW": -12.6}}}, "the lowest form, in r²SCAN": {"form": "The guest is on a site of Ru, 0.01 Å from its centre. Empty site: Ru (2.7 Å from the guest).", "guest's nearest atoms' distances, Å": {"Ru": [2.64, 2.64, 2.64, 2.64, 2.66, 2.66, 2.69, 2.7, 2.71, 2.72, 2.73]}, "guest's Bader charge, e": -0.43, "guest's Bader volume, Å³": 16.5, "guest's moment, μB": 0.0, "relaxation volume, Å³": -3.6, "atoms around the guest (x y z from it, Å)": "Ru -0.01 1.56 2.12; Ru -0.01 1.56 -2.12; Ru 1.38 -0.76 -2.12; Ru 1.38 -0.76 2.12; Ru -1.37 -0.78 -2.14; Ru -1.37 -0.78 2.14; Ru 1.35 -2.33 0.00; Ru 1.35 2.33 0.00; Ru -1.36 2.35 0.00; Ru -1.37 -2.35 0.00; Ru -2.73 0.00 0.00"}, "the highest saddle, in r²SCAN": {"on a hop in which": "the guest moves 2.68 Å", "guest's nearest atoms' distances, Å": {"Ru": [2.41, 2.46, 2.46, 2.56, 2.79, 2.79, 2.79, 2.8]}, "guest's Bader charge, e": -0.3, "guest's Bader volume, Å³": 18.0, "guest's moment, μB": 0.0, "relaxation volume, Å³": -0.5, "atoms around the guest (x y z from it, Å)": "Ru 0.00 2.41 0.00; Ru 0.00 -1.00 2.24; Ru 0.00 -1.00 -2.25; Ru 0.00 -2.56 0.00; Ru -1.33 1.34 2.06; Ru 1.33 1.34 2.06; Ru 1.33 1.34 -2.06; Ru -1.33 1.34 -2.06; Ru 2.72 2.18 0.00; Ru -2.72 2.18 0.00"}, "path": {"about": "Energies here are r²SCAN's with the quicker settings, over form A, which is the lowest with the final ones. These hops can be repeated without end, and each round advances the guest by 2.34 Å along [1 2 0] on average.", "forms": {"A": {"energy, eV": 0.0, "form": "The guest is on a site of Ru, 0.01 Å from its centre. Empty site: Ru (2.7 Å from the guest)."}, "B": {"energy, eV": 0.11, "form": "The guest is on a site of Ru, 0.0 Å from its centre. Empty site: Ru (4.7 Å from the guest)."}}, "hops": [{"from": "A", "to": "B", "in which": "an atom of Ru moves 2.69 Å", "top, eV": 2.52}, {"from": "B", "to": "A", "in which": "an atom of Ru moves 2.69 Å", "top, eV": 2.52}, {"from": "A", "to": "A", "in which": "the guest moves 2.68 Å", "top, eV": 2.68}, {"from": "A", "to": "A", "in which": "an atom of Ru moves 2.69 Å", "top, eV": 2.48}]}, "run_times": ["r²SCAN relaxation of the perfect supercell, in our DFT code (96 atoms): 94 s on 16 vCPUs (AMD EPYC).", "r²SCAN single points at the full cutoff, on the fine mesh with a search for lower electronic states, and on the coarse mesh, in our DFT code, 4 runs (95 to 96 atoms): 2,082 to 2,975 s each on 16 vCPUs (AMD EPYC, Intel Xeon).", "single points in PBEsol, RPBE, optB86b-vdW, in our DFT code, 3 runs (95 to 96 atoms): 419 to 1,568 s each on 8 vCPUs (AMD EPYC, Intel Xeon).", "relaxations of a reference crystal or molecule in each functional, in our DFT code, 4 runs (1 to 2 atoms): 8 to 20 s each on 8 vCPUs (AMD EPYC).", "a search for forms and paths with the learned potential PET-OMat-S 1.0, which only proposes structures (95 atoms): 99 s on 8 vCPUs (Intel Xeon).", "a stretch of the search for the lowest path, which is many r²SCAN relaxations and elastic bands, in our DFT code, 3 runs (95 atoms): 640 to 3,564 s each on 16 vCPUs (AMD EPYC, Intel Xeon).", "r²SCAN single points at the full cutoff, on the fine mesh with a search for lower electronic states, and on the coarse mesh, in our DFT code, 7 runs (95 atoms): 615 to 2,768 s each on 32 vCPUs (AMD EPYC, Intel Xeon).", "single points in PBEsol, RPBE, optB86b-vdW, in our DFT code (95 atoms): 3,602 s on 16 vCPUs (Intel Xeon).", "a search for single sites' forms with the learned potential PET-OMat-S 1.0, which only proposes structures, 2 runs (95 to 96 atoms): 75 to 113 s each on 4 vCPUs (AMD EPYC).", "r²SCAN relaxations of one site, in our DFT code, 2 runs (95 to 96 atoms): 80 to 247 s each on 8 vCPUs (AMD EPYC)."]}